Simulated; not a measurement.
{"formula": "Ba3Ti3O6(BO3)2", "space_group": "P-62m", "property": "band gap under pressure", "method": {"name": "r²SCAN, from cells of slightly less and more volume with the shape and atoms relaxed, at 0 K", "program": "dft", "known_error": "In our tests of r²SCAN on nine mostly stiff crystals without moments, the gap's dE/d ln V was on average 1.0 eV from the measured one and its dE/dP 7 meV per GPa, though a soft crystal's error per GPa can be many times that."}, "notes": ["The remaining notes are on the crystal's structure and ground state.", "The gap in r²SCAN is typically 20 to 30% too narrow, by our tests."], "caution": "Some of these results are doubtful; see the notes after them.", "structure": {"cell": {"a": 8.8, "c": 3.814}, "sites": [["Ba", "3f", 0.4041, 0, 0], ["Ti", "3g", 0.7657, 0, 0.5], ["B", "2d", "1/3", "2/3", 0.5], ["O", "3f", 0.7363, 0, 0], ["O", "3g", 0.1855, 0, 0.5], ["O", "6k", 0.1858, 0.6813, 0.5]], "relaxed_in": "r²SCAN", "starting_structure": "a measured one from the Crystallography Open Database"}, "values": {"gap_slope_with_pressure_meV_per_GPa": 19.5, "gap_slope_with_log_volume_eV": -2.94, "least_direct_gap_slope_with_log_volume_eV": -4.26, "hydrostatic_bulk_modulus_GPa": 151}, "ground_state": {"method": "r²SCAN", "program": "dft", "energy_above_hull_meV_per_atom": 14, "band_gap_eV": 2.64, "magnetic_order": "none"}, "notes_on_the_results": {"notes": ["With 2% less and more volume (steps of 0.02 in ln V), and the shape and atoms relaxed, the pressure changes by +3.16 and −2.88 GPa, which is a bulk modulus of 151 GPa. Each 1% of volume changes a by 0.33% and c by 0.34%.", "The r²SCAN gap changes by +59 meV when squeezed and by −59 meV when stretched, so dE/d ln V is −2.94 eV and dE/dP is 19.5 meV per GPa.", "The least direct gap changes by +85 meV when squeezed and by −86 meV when stretched, so its dE/d ln V is −4.26 eV and its dE/dP is 28.2 meV per GPa.", "Its elastic constants didn't settle whether the structure is mechanically stable, and these results are for it with its symmetry kept."]}, "run_times": {"this_property": ["r²SCAN relaxation in a fixed cell, 7 runs (20 atoms, 250 k-points): from 14 s (2 steps) to 24 s (5 steps) on 16 vCPUs (AMD EPYC), summing to 2.2 min.", "r²SCAN single point with band energies, 3 runs (20 atoms, 54 k-points, bands at 28 k-points): 25 to 29 s each on 4 vCPUs (AMD EPYC), summing to 80 s.", "Together these used 41 vCPU-minutes."]}}